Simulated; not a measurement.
{"formula": "ZnSnSbAs", "space_group": "R3m", "property": "refractive index and optical absorption", "method": {"name": "r²SCAN+rVV10 by independent particles, moved to HSE06's gap, without excitons, local fields, phonons or spin–orbit coupling", "program": "dft", "known_error": "In our tests on 54 crystals with direct gaps over 1.2 eV, it missed the refractive index measured below the gap by 3% on average, while Abbe numbers were about a quarter too high, and absorption near the edge was often only half the measured."}, "notes": ["If p, d or f levels of Sb form a band edge, spin–orbit coupling mixes them, which can shrink the spread between polarisations.", "The remaining notes are on the crystal's structure and ground state.", "With spin–orbit coupling a gap in r²SCAN+rVV10 is usually too narrow, so it needn't be nearer the real one than the gap without."], "caution": "Some of these results are doubtful; see the notes after them.", "values": {"refractive_index_at_long_wavelengths": 3.77, "electronic_permittivity": 14.2, "refractive_index_at_589_nm": 4.14, "refractive_index_at_589_nm_by_polarisation": {"across c": 3.77, "along c": 4.81}, "birefringence_at_long_wavelengths": 0.115, "birefringence_at_589_nm": 1.036, "abbe_number": null, "onset_of_direct_absorption_at_1_per_μm_eV": 0.74, "onset_above_band_gap_eV": 0.32, "onset_of_direct_absorption_at_10_per_μm_eV": 1.68, "direct_absorption_at_589_nm_per_μm": 35, "efficiency_of_an_ideal_solar_cell_0.5_μm_thick_by_direct_absorption_percent": 8.5}, "structure": {"cell": {"a": 4.262, "c": 21.247}, "sites": [["Zn", "3a", 0, 0, 0], ["Sn", "3a", 0, 0, 0.4716], ["Sb", "3a", 0, 0, 0.8685], ["As", "3a", 0, 0, 0.3502]], "relaxed_in": "r²SCAN+rVV10", "starting_structure": "a calculated one from the Alexandria database"}, "ground_state": {"method": "r²SCAN+rVV10", "program": "dft", "energy_above_hull_meV_per_atom": 40, "magnetic_order": "none"}, "notes_on_the_results": {"notes": ["Every transition is moved up by 0.32 eV, which makes the least direct gap 0.66 eV, as in HSE06. The band gap in HSE06 is 0.42 eV, and without phonons nothing is absorbed between the two.", "The transition across r²SCAN+rVV10's least direct gap, at Γ, is allowed: its Kane energy 2|p|²/m is 8.4 eV, as a mean over polarisations (13 across c and 0.00 along c). That is summed over the 2 transitions within about 0.03 eV of the lowest.", "Some polarisation reaches 1 per μm at 0.69 eV, and at 1.33 eV all of them do, a spread of 0.63 eV. By axis, it is first reached at 0.69 eV across c and 1.33 eV along c.", "Up to 8 eV, the mean ε₂, smoothed, has peaks of 13 at 2.1 eV and 22 at 3.6 eV.", "Light of 589 nm lies above the direct gap, so the index there is the real part of a complex one, which we haven't tested and which can change fast with the wavelength. The mean index doesn't rise from 656 nm to 486, where it is 4.55 and 3.75, so it has no Abbe number.", "Sunlight (AM1.5G) offers 66.8 mA/cm² above the band gap of 0.42 eV, of which a film 500 nm thick on a mirror, with no reflection at its front, absorbs 55.5. With only the radiative loss of a perfect absorber with that gap, a film's efficiency would be 8.5%.", "Spin–orbit coupling, which is left out, narrows the least direct gap by 0.17 eV, and may move the onsets by as much. A solar cell's efficiency could be far from this one.", "The onsets share the error of HSE06's gap. In our tests on 27 semiconductors to which it gave under 1 eV, HSE06 missed the measured gap by 0.2 eV on average.", "The remaining notes are on the crystal's structure and ground state.", "In r²SCAN+rVV10, a gap as narrow as this crystal's is often half the real one, or less."]}, "run_times": {"this_property": ["HSE06 single point with band energies, 2 runs (4 atoms, 196 k-points, bands at 3 k-points): 70 to 71 s each on 16 vCPUs (AMD EPYC).", "r²SCAN+rVV10 single point with independent-particle optics, 2 runs (4 atoms, 256 k-points): 15 s (1 k-point for the optics, 6 empty bands) and 14 min (21 empty bands) on 4 vCPUs (AMD EPYC).", "Together these used 93 vCPU-minutes."]}}